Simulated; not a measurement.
{"material": "amorphous SiO₂/largely crystalline HfO₂ with an oxide layer of 50% Ga and 50% In, at 10.9×10¹⁴ cations/cm²", "family": "thinner and thicker dipole layers between amorphous silica and largely crystalline hafnia", "design": {"dopant": "In", "codopant": "Ga", "share": 50, "cations": 12}, "added_cations_1e14_per_cm2": {"Ga": 5.44, "In": 5.44}, "method": "Learned potentials made this structure. NEP89 quenched the two films, and PET-MAD relaxed them, and then, with every mass set to 25 u, melted the middle of the stack at 5000 K, held it at 3200 K for 4.5 ps, cooled it to 1400 K in 9 ps and then to 100 K, and relaxed it. r²SCAN at 500 eV (PAW, Γ point, dipole correction) then relaxed it for up to 12 steps, towards 0.12 eV/Å. Atoms tagged 0 stayed where the potentials put them, and those tagged 2 moved as one body. The undoped stacks' and crystalline oxides' values were calculated beforehand in the DFT code, with the same PAW files. A threshold shift is the vacuum step of a blank, which is the same stack with a layer of HfO₂, less this stack's. The blank's layer has as many cations as this one. What HSE06 adds to the blank is taken from a blank with eight. No cell was tested for whether bonds still join the silica to the hafnia.", "check_against_measurements": "At this dose the method failed its check. With La, Al and Y, mean shifts from the blank were 0.37 V off, where predicting no shift gives 0.29, though the three came out in the measured order. From the stack with no layer, which wasn't the check's zero, they were 0.20 V off. The measured values were interpolated or scaled from other doses, and the other elements and quantities are unchecked at this one. No measured shift was compared for Ga. No measured shift was compared for In.", "limits": "There is no silicon channel, gate metal or fixed charge, and the layer was put at the interface by hand. The potentials have no explicit long-range electrostatics. PET-MAD's energies favour large dipoles more than r²SCAN's do, so it probably exaggerates differences between layers. The slab's free faces can set its gap. The melt's height is fixed by an assumed volume for each oxide, which the added thickness mostly repeats.", "note": "This is one small glass. Its step scatters from glass to glass by 0.6 to 1.2 V, depending on the layer, so only the mean of many is a prediction. A state's shares are as the DFT code divides it among the atoms, and another division would give other shares.", "zero_of_the_shifts": "The blank only adds HfO₂ to HfO₂, which should shift nothing, yet its vacuum step lies 0.41 ± 0.05 V from that of the stack with no layer, for an unknown cause. So the zero of these shifts is unsure by about that much, and those from the blank were mostly more negative than the measured ones. This layer's mean shift is negative from the blank and positive from the stack with no layer, so the calculation doesn't show which way it moves a threshold.", "threshold_shift_of_all_cells_V": {"mean": -0.045, "standard_error": 0.074, "cells": 126, "mean_from_the_stack_with_no_layer": 0.359}, "r2SCAN": {"vacuum_step_hafnia_less_silica_eV": -1.264, "slab_gap_eV": 3.238, "highest_filled_state_shares": {"O": 0.95, "Si": 0.0, "Hf": 0.04, "Ga": 0.0, "In": 0.01}, "lowest_empty_state_shares": {"O": 0.55, "Si": 0.03, "Hf": 0.03, "Ga": 0.13, "In": 0.27}, "threshold_shift_V": -0.093, "largest_force_left_eV_per_angstrom": 0.085, "dopants": {"Ga": {"effective_coordination_number": 3.91, "oxygen_bond_angstrom": 1.86, "share_of_its_oxygens_on_Si": 0.3, "share_of_its_oxygens_on_Hf": 0.55}, "In": {"effective_coordination_number": 5.1, "oxygen_bond_angstrom": 2.143, "share_of_its_oxygens_on_Si": 0.12, "share_of_its_oxygens_on_Hf": 0.77}}, "Si_O_Si_bridges": 43, "oxygens_on_one_Si": 10, "O_O_bonds": 0}, "structure_from_the_learned_potentials": {"cell_angstrom": [10.5, 10.5, 30.0], "elements": "O Si O Si O O O Si Si Si Si O O O O O O O Si O O O O O O O O Si Si O O O Si Si Si Si O O O O O Si O Si Si O O Si O O O Si Si Si O O Si O O O O O O O O O O Si Si O O Si O O O O Hf O Hf O Hf O O O O O O O Hf O O O O Hf O Hf Hf Hf Hf Hf O O O O O O O O Hf Hf O O O O O O O O Hf Hf O O Hf O Hf O O Hf O Hf O Hf O O Hf O Hf O Hf Hf O Hf O O O O Ga O O O O O In O O O In O Ga Ga Ga Ga O In Ga O In O In In O O O O", "tags": "111000110111011110001100110111010010110011110001111000000001000001000001122112111111121221121221221122221211112111222112122222222112112122121122111111111111111111111111111111", "positions_angstrom": [[9.433, 3.606, 11.394], [2.608, 3.105, 11.138], [6.201, 2.607, 9.728], [8.991, 2.382, 6.416], [5.299, 9.043, 7.315], [9.316, 6.219, 5.33], [0.07, 0.129, 14.584], [9.186, 2.017, 11.593], [4.609, 7.704, 7.898], [0.992, 4.512, 13.474], [5.643, 2.762, 11.263], [1.897, 9.758, 9.892], [9.418, 9.768, 7.677], [5.271, 6.467, 11.601], [7.023, 5.497, 9.811], [2.556, 7.348, 10.873], [4.045, 5.502, 9.572], [3.86, 3.095, 8.203], [1.38, 1.75, 6.775], [6.755, 5.609, 5.322], [1.912, 3.593, 12.51], [4.691, 7.926, 9.492], [10.026, 8.776, 5.329], [5.055, 3.831, 6.064], [8.077, 6.016, 12.135], [8.41, 1.409, 10.262], [8.08, 2.36, 7.77], [4.073, 6.826, 10.498], [9.453, 5.203, 11.507], [0.922, 8.827, 12.275], [10.437, 7.407, 7.528], [8.369, 1.865, 12.964], [5.292, 5.45, 5.996], [2.692, 6.386, 6.347], [2.517, 0.654, 9.436], [8.342, 5.941, 8.956], [1.853, 5.384, 14.596], [9.602, 5.653, 9.952], [0.071, 2.704, 6.688], [8.96, 0.892, 5.711], [2.052, 3.976, 9.873], [3.933, 7.899, 17.55], [9.125, 2.319, 16.392], [1.349, 8.526, 10.756], [9.948, 10.167, 6.179], [8.339, 5.241, 7.515], [8.464, 3.611, 5.497], [7.353, 1.669, 9.06], [0.008, 1.113, 11.723], [8.64, 6.118, 17.089], [5.617, 1.347, 12.028], [4.161, 2.634, 6.681], [5.199, 0.071, 7.83], [8.218, 5.172, 5.896], [0.951, 0.298, 6.177], [2.693, 2.35, 6.009], [10.4, 7.28, 5.897], [2.547, 5.174, 7.44], [3.906, 0.121, 8.808], [10.438, 8.307, 9.918], [8.208, 7.57, 8.796], [5.4, 6.366, 7.363], [3.919, 6.022, 5.313], [6.625, 0.3, 8.538], [1.715, 1.569, 8.338], [2.569, 1.538, 10.783], [4.995, 1.237, 6.704], [9.597, 8.398, 8.527], [3.162, 4.442, 8.768], [3.12, 7.67, 7.241], [1.366, 6.71, 5.495], [6.615, 5.533, 11.384], [2.714, 2.857, 20.681], [1.766, 9.711, 24.683], [1.767, 6.214, 24.687], [6.582, 0.27, 15.121], [3.971, 4.524, 20.481], [1.764, 2.711, 24.684], [1.135, 9.835, 19.117], [10.498, 6.263, 21.046], [9.141, 0.943, 20.572], [2.798, 6.318, 20.543], [7.548, 9.394, 17.105], [1.062, 3.293, 17.084], [10.271, 7.909, 19.011], [4.171, 4.464, 22.674], [5.27, 6.339, 21.042], [9.421, 4.469, 22.672], [2.917, 7.962, 24.259], [5.372, 9.542, 20.978], [5.034, 7.932, 18.861], [9.424, 7.961, 22.674], [8.016, 9.672, 20.702], [2.913, 0.962, 24.256], [6.692, 0.964, 22.87], [9.072, 7.798, 20.655], [0.331, 9.712, 23.154], [5.582, 6.213, 23.158], [3.84, 8.05, 20.611], [9.126, 7.953, 17.261], [9.418, 0.968, 22.671], [1.446, 4.464, 22.869], [9.457, 9.716, 24.622], [9.455, 2.716, 24.623], [7.986, 5.998, 20.733], [9.459, 6.213, 24.629], [2.44, 1.025, 18.708], [0.07, 4.469, 19.149], [7.67, 1.092, 16.742], [9.138, 4.315, 20.579], [6.696, 4.465, 22.868], [10.48, 1.062, 19.059], [0.035, 2.682, 21.0], [5.122, 0.705, 18.882], [4.167, 0.963, 22.673], [7.018, 6.213, 24.686], [4.208, 9.714, 24.631], [0.223, 9.458, 17.19], [6.556, 2.764, 19.236], [8.163, 0.964, 24.255], [0.032, 9.701, 20.914], [4.208, 6.211, 24.627], [8.167, 7.962, 24.258], [1.451, 7.963, 22.868], [2.914, 4.461, 24.258], [7.015, 2.715, 24.685], [6.698, 7.962, 22.869], [5.578, 2.714, 23.157], [7.017, 9.712, 24.684], [6.547, 9.626, 19.317], [5.574, 4.662, 19.135], [5.579, 9.712, 23.158], [7.945, 2.597, 20.844], [2.661, 9.674, 20.612], [0.328, 2.714, 23.154], [6.475, 4.017, 11.929], [8.165, 4.464, 24.257], [1.442, 0.963, 22.867], [1.302, 2.752, 19.244], [0.33, 6.214, 23.158], [2.715, 4.45, 18.744], [2.714, 4.716, 16.704], [4.173, 7.969, 22.676], [4.205, 2.713, 24.626], [8.55, 9.378, 12.876], [3.838, 6.426, 16.936], [10.333, 10.174, 12.805], [8.125, 3.917, 18.763], [6.76, 7.789, 14.604], [0.925, 6.068, 17.029], [5.267, 2.76, 20.892], [2.173, 8.259, 15.249], [1.225, 6.263, 19.18], [0.009, 3.6, 14.337], [0.14, 5.597, 12.551], [7.571, 7.761, 19.067], [3.941, 1.322, 17.118], [4.588, 9.099, 16.626], [6.503, 6.228, 19.608], [6.187, 9.039, 15.733], [8.4, 7.86, 13.887], [1.32, 9.749, 15.68], [9.749, 7.634, 15.131], [9.575, 4.308, 17.174], [1.024, 6.913, 15.336], [6.238, 2.272, 17.209], [7.032, 0.405, 13.089], [2.584, 8.283, 18.434], [3.808, 0.999, 20.56], [0.568, 1.996, 15.456], [7.735, 0.884, 18.855], [4.175, 3.418, 11.281], [2.316, 0.784, 15.89], [3.781, 3.199, 16.327]]}, "structure_after_r2SCAN": {"cell_angstrom": [10.5, 10.5, 30.0], "elements": "O Si O Si O O O Si Si Si Si O O O O O O O Si O O O O O O O O Si Si O O O Si Si Si Si O O O O O Si O Si Si O O Si O O O Si Si Si O O Si O O O O O O O O O O Si Si O O Si O O O O Hf O Hf O Hf O O O O O O O Hf O O O O Hf O Hf Hf Hf Hf Hf O O O O O O O O Hf Hf O O O O O O O O Hf Hf O O Hf O Hf O O Hf O Hf O Hf O O Hf O Hf O Hf Hf O Hf O O O O Ga O O O O O In O O O In O Ga Ga Ga Ga O In Ga O In O In In O O O O", "tags": "111000110111011110001100110111010010110011110001111000000001000001000001122112111111121221121221221122221211112111222112122222222112112122121122111111111111111111111111111111", "positions_angstrom": [[9.289, 3.509, 11.373], [2.598, 3.023, 11.078], [6.228, 2.652, 9.689], [8.991, 2.382, 6.416], [5.299, 9.043, 7.315], [9.316, 6.219, 5.33], [-0.235, -0.178, 14.412], [9.119, 1.902, 11.574], [4.609, 7.704, 7.898], [0.896, 4.294, 13.358], [5.621, 2.738, 11.212], [1.875, 9.694, 9.802], [9.418, 9.768, 7.677], [5.258, 6.458, 11.602], [7.024, 5.504, 9.823], [2.557, 7.314, 10.836], [4.06, 5.482, 9.572], [3.86, 3.095, 8.203], [1.38, 1.75, 6.775], [6.755, 5.609, 5.322], [1.827, 3.376, 12.436], [4.703, 7.91, 9.494], [10.026, 8.776, 5.329], [5.055, 3.831, 6.064], [8.07, 5.974, 12.132], [8.386, 1.315, 10.221], [8.08, 2.36, 7.77], [4.073, 6.807, 10.487], [9.422, 5.093, 11.457], [0.932, 8.774, 12.221], [10.437, 7.407, 7.528], [8.27, 1.64, 12.905], [5.292, 5.45, 5.996], [2.692, 6.386, 6.347], [2.498, 0.605, 9.401], [8.342, 5.941, 8.956], [1.781, 5.121, 14.451], [9.594, 5.588, 9.93], [0.071, 2.704, 6.688], [8.96, 0.892, 5.711], [2.042, 3.948, 9.852], [3.683, 7.547, 17.202], [8.858, 1.997, 16.07], [1.354, 8.479, 10.709], [9.948, 10.167, 6.179], [8.339, 5.241, 7.515], [8.464, 3.611, 5.497], [7.346, 1.667, 9.039], [-0.036, 1.03, 11.697], [8.388, 5.784, 16.717], [5.579, 1.288, 11.88], [4.161, 2.634, 6.681], [5.199, 0.071, 7.83], [8.218, 5.172, 5.896], [0.951, 0.298, 6.177], [2.693, 2.35, 6.009], [10.4, 7.28, 5.897], [2.547, 5.174, 7.44], [3.906, 0.121, 8.808], [10.418, 8.267, 9.918], [8.208, 7.57, 8.796], [5.4, 6.366, 7.363], [3.919, 6.022, 5.313], [6.625, 0.3, 8.538], [1.715, 1.569, 8.338], [2.569, 1.458, 10.756], [4.995, 1.237, 6.704], [9.597, 8.398, 8.527], [3.162, 4.442, 8.768], [3.12, 7.67, 7.241], [1.366, 6.71, 5.495], [6.571, 5.499, 11.376], [2.401, 2.476, 20.364], [1.418, 9.327, 24.334], [1.419, 5.829, 24.338], [6.352, -0.082, 14.791], [3.672, 4.145, 20.147], [1.416, 2.326, 24.334], [0.847, 9.466, 18.793], [10.157, 5.877, 20.7], [8.832, 0.573, 20.218], [2.481, 5.952, 20.22], [7.328, 9.028, 16.752], [0.82, 2.944, 16.786], [9.975, 7.554, 18.685], [3.823, 4.079, 22.324], [4.952, 5.962, 20.698], [9.072, 4.085, 22.323], [2.569, 7.578, 23.909], [5.054, 9.161, 20.627], [4.766, 7.533, 18.531], [9.076, 7.577, 22.325], [7.695, 9.305, 20.36], [2.565, 0.577, 23.906], [6.344, 0.58, 22.521], [8.74, 7.432, 20.304], [-0.017, 9.327, 22.804], [5.234, 5.829, 22.808], [3.525, 7.676, 20.256], [8.894, 7.607, 16.888], [9.069, 0.584, 22.322], [1.098, 4.079, 22.52], [9.109, 9.331, 24.272], [9.107, 2.332, 24.274], [7.654, 5.621, 20.376], [9.111, 5.829, 24.28], [2.165, 0.663, 18.357], [-0.226, 4.093, 18.81], [7.426, 0.741, 16.404], [8.821, 3.949, 20.226], [6.348, 4.08, 22.518], [10.198, 0.687, 18.721], [-0.292, 2.308, 20.652], [4.846, 0.333, 18.535], [3.819, 0.578, 22.324], [6.67, 5.828, 24.337], [3.86, 9.33, 24.282], [0.016, 9.081, 16.874], [6.27, 2.401, 18.877], [7.815, 0.579, 23.906], [-0.294, 9.328, 20.576], [3.86, 5.826, 24.277], [7.819, 7.578, 23.908], [1.103, 7.578, 22.518], [2.565, 4.077, 23.908], [6.667, 2.331, 24.335], [6.35, 7.577, 22.52], [5.23, 2.33, 22.808], [6.669, 9.328, 24.335], [6.249, 9.257, 18.97], [5.279, 4.287, 18.802], [5.231, 9.328, 22.809], [7.624, 2.224, 20.491], [2.349, 9.305, 20.288], [-0.02, 2.329, 22.805], [6.434, 3.993, 11.922], [7.817, 4.079, 23.908], [1.094, 0.578, 22.517], [1.008, 2.372, 18.918], [-0.018, 5.83, 22.808], [2.435, 4.079, 18.457], [2.497, 4.357, 16.428], [3.825, 7.584, 22.327], [3.857, 2.328, 24.276], [8.417, 9.114, 12.558], [3.609, 6.059, 16.628], [10.142, 9.982, 12.61], [7.832, 3.558, 18.404], [6.628, 7.479, 14.227], [0.661, 5.728, 16.76], [4.949, 2.374, 20.525], [2.026, 7.957, 15.056], [0.91, 5.892, 18.877], [-0.166, 3.421, 14.161], [0.13, 5.458, 12.46], [7.27, 7.397, 18.725], [3.698, 0.964, 16.775], [4.408, 8.726, 16.305], [6.175, 5.879, 19.247], [5.99, 8.67, 15.38], [8.27, 7.506, 13.501], [1.112, 9.443, 15.384], [9.588, 7.324, 14.808], [9.306, 3.972, 16.823], [0.857, 6.635, 15.135], [5.978, 1.9, 16.857], [6.931, 0.146, 12.82], [2.351, 7.948, 18.101], [3.511, 0.621, 20.209], [0.318, 1.691, 15.166], [7.462, 0.506, 18.502], [4.148, 3.39, 11.244], [2.099, 0.477, 15.517], [3.55, 2.854, 16.016]]}, "run_times": ["melt and quench of 2 cells with the learned potential PET-MAD, 64 runs (174 atoms): 2,272 to 5,808 s each on 4 vCPUs (AMD EPYC, Intel Xeon).", "r²SCAN relaxation, 127 runs (174 atoms): 98 to 1,355 s each on 16 vCPUs (AMD EPYC, Intel Xeon).", "HSE06 single point, 4 runs (174 atoms): 565 to 763 s each on 16 vCPUs (AMD EPYC)."]}